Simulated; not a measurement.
{"formula": "Sc5Rh6Zn", "space_group": "Immm", "property": "Bader charges", "method": {"name": "r²SCAN, with Bader's analysis of the density", "program": "our DFT code", "known_error": "In our tests on over 100 crystals, our DFT code's and VASP's mean charges of an element differed by 0.01 e in the median, and by about 0.3 e at most, in perchlorates, where our DFT code's match a calculation with all the electrons."}, "notes": ["Sites are numbered by element in the order of the structure's list, and are given only where an element's atoms differ by 0.05 e or more.", "A Bader charge is not an oxidation state: in a salt it's usually smaller, and in an alloy it also counts how the atoms share the space.", "Our own script averages the atoms' charges, and gives any maximum of the density on a bond between two like atoms of a non-metal or metalloid to those atoms.", "Electrons between the atoms, as in an electride, count as an atom's unless the density has a maximum there."], "values": {"mean_charges_e": {"Sc": 1.57, "Rh": -1.34, "Zn": 0.21}, "charges_of_unlike_sites_e": {"Rh1": -1.27, "Rh2": -1.38}, "mean_basin_volumes_Å3": {"Sc": 9.8, "Rh": 21.5, "Zn": 13.0}}, "structure": {"cell": {"a": 4.474, "b": 6.371, "c": 13.4}, "sites": [["Sc", "2a", 0, 0, 0], ["Sc", "4i", 0, 0, 0.3431], ["Sc", "4j", 0.5, 0, 0.1699], ["Rh", "4h", 0, 0.2541, 0.5], ["Rh", "8l", 0, 0.2499, 0.166], ["Zn", "2d", 0.5, 0, 0.5]], "relaxed_in": "r²SCAN", "starting_structure": "a calculated one from the Alexandria database"}, "ground_state": {"method": "r²SCAN", "program": "our DFT code", "energy_above_hull_meV_per_atom": 5, "magnetic_order": "none"}, "run_times": {"this_property": ["Our DFT code, r²SCAN single point with Bader charges (12 atoms, 480 k-points): 16 s on 16 vCPUs (AMD EPYC)."]}}